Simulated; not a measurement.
{"material": "amorphous Sm₀.₇Mg₀.₃O₁.₃₅ on GaN", "family": "amorphous insulators on GaN and silicon carbide", "design": {"channel": "GaN", "host": "Sm", "guest": "Mg", "share": 0.3, "nitrogen": 0}, "what": "one periodic stack of amorphous Sm₀.₇Mg₀.₃O₁.₃₅ and GaN(0001), with two interfaces", "formula": "Ga120Mg14Sm32H18N120O71", "method": "Quenched from the melt with the learned potential PET-MAD, and partly relaxed in r²SCAN (our DFT code) with the channel's inner planes held. The barriers use this stack's line-up, HSE06 edges for the channel, and dielectric-dependent PBE0 edges for the vibrating glass. The channel is two mirrored halves, whose backs are capped with hydrogen and face each other across a gap.", "check_against_measurements": {"summary": "Barriers for holes were compared with 18 photoemission values from three groups, mostly of simple oxides on GaN. A change of insulator within one group's values was 0.63 eV off, against 1.03 eV for predicting no change, but among the metal oxides alone it was hardly better than predicting no change. Barriers for electrons failed the same check (1.6 eV off, no better than no change), and oxynitrides, the interface's own dipole and the other properties are unchecked.", "properties": {"barrier for holes": {"bar": "missed, with an error in a change of 0.63 eV, where 0.5 was allowed and predicting no change gives 1.03", "least_change_taken_as_resolved": "0.65 eV"}}, "failed": {"barrier for electrons": "an error in a change of 1.63 eV, against a bar of 0.50 and 1.60 for predicting no change"}}, "known_limit": "Against 12 measured cases on GaN and SiC, ten of this method's conduction edges were within about 0.8 eV, as often high as low. MgO's was about 3 eV too low, and that of an oxide of Al and Ti 1.5 eV too high. So a change in the barrier for electrons between insulators was no better than predicting none. Where our DFT code holds a lanthanide's 4f shell in the core, it uses pslibrary's PAW files with an added f projector. That projector was set by agreement with VASP, so a repeat in VASP isn't wholly independent.", "caveats": ["The learned potential treated Sm as Y. DFT has Sm with its 4f shell in the core, so the edges leave out any 4f levels.", "By our own rule, a cell is partly crystallised if its cations' strongest Bragg peak is over half a perfect crystal's. Glassy ones have 0.15 to 0.4 of it, and some lie between.", "The hybrid's gaps of these glasses can miss those of real films by about 2 eV either way. Silica's is 9.9 eV against a measured 8.9 (Afanas'ev and Stesmans, 2000), and MgO's barriers on GaN are 2.3 eV for holes and 0.1 for electrons, against a measured 1.2 and 2.8 (Supardan and colleagues, 2019)."], "quench_ps": 13.8, "partly_crystallised": false, "strongest_bragg_peak_of_the_cations": 0.228, "barriers_ev": {"electrons": 0.762, "holes": 1.407}, "r2scan_gap_at_one_k_point_ev": 2.402, "largest_force_left_ev_angstrom": 0.496, "structure_from_learned_potential": {"lattice_angstrom": [[9.567, 5.524, 0.0], [-9.567, 5.524, 0.0], [0.0, 0.0, 45.692]], "sites_fractional": [["Ga", 0.0007, 0.4976, 0.614], ["Ga", 0.1658, 0.8321, 0.6151], ["Ga", 0.0001, 0.0014, 0.6149], ["Ga", 0.1676, 0.3367, 0.6157], ["Ga", 0.3359, 0.6672, 0.6116], ["Ga", 0.3334, 0.1653, 0.6158], ["Ga", 0.4997, 0.4958, 0.6141], ["Ga", 0.6689, 0.8317, 0.6131], ["Ga", 0.5014, 0.0005, 0.6136], ["Ga", 0.6671, 0.3307, 0.616], ["Ga", 0.8326, 0.6632, 0.6149], ["Ga", 0.8388, 0.1712, 0.6118], ["N", 0.1663, 0.6667, 0.6002], ["N", 0.3325, 0.9989, 0.6009], ["N", 0.1684, 0.1684, 0.6012], ["N", 0.3348, 0.4983, 0.5998], ["N", 0.5035, 0.8352, 0.5993], ["N", 0.5002, 0.3297, 0.6008], ["N", 0.6668, 0.6638, 0.6003], ["N", 0.8342, 0.9996, 0.5998], ["N", 0.6679, 0.1673, 0.5999], ["N", 0.8334, 0.4973, 0.6006], ["N", 0.9996, 0.8329, 0.6009], ["N", 0.0046, 0.3362, 0.5989], ["Ga", 0.166, 0.6668, 0.5573], ["Ga", 0.3329, 1.0, 0.5577], ["Ga", 0.1672, 0.1672, 0.5581], ["Ga", 0.3332, 0.4988, 0.5572], ["Ga", 0.5009, 0.8341, 0.5568], ["Ga", 0.5001, 0.3324, 0.5578], ["Ga", 0.6668, 0.666, 0.5574], ["Ga", 0.8338, 0.9998, 0.5571], ["Ga", 0.6667, 0.1673, 0.5573], ["Ga", 0.8331, 0.4993, 0.5578], ["Ga", 0.9999, 0.8333, 0.5579], ["Ga", 0.0014, 0.3343, 0.5568], ["N", 0.0, 0.5, 0.5432], ["N", 0.1667, 0.8333, 0.5432], ["N", 0.0, 0.0, 0.5432], ["N", 0.1667, 0.3333, 0.5432], ["N", 0.3333, 0.6667, 0.5432], ["N", 0.3333, 0.1667, 0.5432], ["N", 0.5, 0.5, 0.5432], ["N", 0.6667, 0.8333, 0.5432], ["N", 0.5, 0.0, 0.5432], ["N", 0.6667, 0.3333, 0.5432], ["N", 0.8333, 0.6667, 0.5432], ["N", 0.8333, 0.1667, 0.5432], ["Ga", 0.0, 0.5, 0.5004], ["Ga", 0.1667, 0.8333, 0.5004], ["Ga", 0.0, 0.0, 0.5004], ["Ga", 0.1667, 0.3333, 0.5004], ["Ga", 0.3333, 0.6667, 0.5004], ["Ga", 0.3333, 0.1667, 0.5004], ["Ga", 0.5, 0.5, 0.5004], ["Ga", 0.6667, 0.8333, 0.5004], ["Ga", 0.5, 0.0, 0.5004], ["Ga", 0.6667, 0.3333, 0.5004], ["Ga", 0.8333, 0.6667, 0.5004], ["Ga", 0.8333, 0.1667, 0.5004], ["N", 0.1667, 0.6667, 0.4864], ["N", 0.3333, 1.0, 0.4864], ["N", 0.1667, 0.1667, 0.4864], ["N", 0.3333, 0.5, 0.4864], ["N", 0.5, 0.8333, 0.4864], ["N", 0.5, 0.3333, 0.4864], ["N", 0.6667, 0.6667, 0.4864], ["N", 0.8333, 1.0, 0.4864], ["N", 0.6667, 0.1667, 0.4864], ["N", 0.8333, 0.5, 0.4864], ["N", 0.0, 0.8333, 0.4864], ["N", 1.0, 0.3333, 0.4864], ["Ga", 0.1667, 0.6667, 0.4435], ["Ga", 0.3333, 1.0, 0.4435], ["Ga", 0.1667, 0.1667, 0.4435], ["Ga", 0.3333, 0.5, 0.4435], ["Ga", 0.5, 0.8333, 0.4435], ["Ga", 0.5, 0.3333, 0.4435], ["Ga", 0.6667, 0.6667, 0.4435], ["Ga", 0.8333, 1.0, 0.4435], ["Ga", 0.6667, 0.1667, 0.4435], ["Ga", 0.8333, 0.5, 0.4435], ["Ga", 0.0, 0.8333, 0.4435], ["Ga", 1.0, 0.3333, 0.4435], ["N", 0.0, 0.5, 0.4295], ["N", 0.1667, 0.8333, 0.4295], ["N", 0.0, 0.0, 0.4295], ["N", 0.1667, 0.3333, 0.4295], ["N", 0.3333, 0.6667, 0.4295], ["N", 0.3333, 0.1667, 0.4295], ["N", 0.5, 0.5, 0.4295], ["N", 0.6667, 0.8333, 0.4295], ["N", 0.5, 0.0, 0.4295], ["N", 0.6667, 0.3333, 0.4295], ["N", 0.8333, 0.6667, 0.4295], ["N", 0.8333, 0.1667, 0.4295], ["Ga", 0.0, 0.5, 0.3867], ["Ga", 0.1667, 0.8333, 0.3867], ["Ga", 0.0, 0.0, 0.3867], ["Ga", 0.1667, 0.3333, 0.3867], ["Ga", 0.3333, 0.6667, 0.3867], ["Ga", 0.3333, 0.1667, 0.3867], ["Ga", 0.5, 0.5, 0.3867], ["Ga", 0.6667, 0.8333, 0.3867], ["Ga", 0.5, 0.0, 0.3867], ["Ga", 0.6667, 0.3333, 0.3867], ["Ga", 0.8333, 0.6667, 0.3867], ["Ga", 0.8333, 0.1667, 0.3867], ["N", 0.1667, 0.6667, 0.3727], ["N", 0.3333, 1.0, 0.3727], ["N", 0.1667, 0.1667, 0.3727], ["N", 0.3333, 0.5, 0.3727], ["N", 0.5, 0.8333, 0.3727], ["N", 0.5, 0.3333, 0.3727], ["N", 0.6667, 0.6667, 0.3727], ["N", 0.8333, 1.0, 0.3727], ["N", 0.6667, 0.1667, 0.3727], ["N", 0.8333, 0.5, 0.3727], ["N", 0.0, 0.8333, 0.3727], ["N", 1.0, 0.3333, 0.3727], ["H", 0.3333, 1.0, 0.3504], ["H", 0.1667, 0.1667, 0.3504], ["H", 0.3333, 0.5, 0.3504], ["H", 0.5, 0.8333, 0.3504], ["H", 0.6667, 0.6667, 0.3504], ["H", 0.6667, 0.1667, 0.3504], ["H", 0.8333, 0.5, 0.3504], ["H", 0.0, 0.8333, 0.3504], ["H", 1.0, 0.3333, 0.3504], ["Ga", 0.9976, 0.5034, 0.9984], ["Ga", 0.1711, 0.8377, 0.0013], ["Ga", 0.9978, 0.0027, 0.0013], ["Ga", 0.161, 0.3297, 0.9989], ["Ga", 0.3342, 0.6674, 1.0], ["Ga", 0.3337, 0.1686, 0.9978], ["Ga", 0.5043, 0.5004, 0.0], ["Ga", 0.6705, 0.837, 0.9988], ["Ga", 0.5028, 0.002, 0.0012], ["Ga", 0.6654, 0.3291, 0.0003], ["Ga", 0.837, 0.6683, 0.0007], ["Ga", 0.8342, 0.1693, 0.9991], ["N", 0.1678, 0.6679, 0.0137], ["N", 0.3363, 0.0053, 0.0142], ["N", 0.1673, 0.1686, 0.014], ["N", 0.3327, 0.498, 0.0123], ["N", 0.5012, 0.832, 0.0137], ["N", 0.4992, 0.3323, 0.0137], ["N", 0.6688, 0.6682, 0.0137], ["N", 0.832, 0.0024, 0.0145], ["N", 0.6688, 0.1667, 0.0149], ["N", 0.8317, 0.4992, 0.014], ["N", 0.0022, 0.8359, 0.0143], ["N", 0.0007, 0.338, 0.0133], ["Ga", 0.1666, 0.6663, 0.0566], ["Ga", 0.334, 0.0015, 0.0568], ["Ga", 0.1674, 0.1673, 0.0565], ["Ga", 0.3331, 0.4994, 0.0561], ["Ga", 0.5006, 0.8331, 0.0566], ["Ga", 0.4996, 0.3327, 0.0565], ["Ga", 0.667, 0.6671, 0.0566], ["Ga", 0.8327, 0.0004, 0.0568], ["Ga", 0.6675, 0.1668, 0.057], ["Ga", 0.8333, 0.4996, 0.0567], ["Ga", 0.0003, 0.8337, 0.057], ["Ga", 0.0001, 0.334, 0.0562], ["N", 0.0, 0.5, 0.0708], ["N", 0.1667, 0.8333, 0.0708], ["N", 0.0, 0.0, 0.0708], ["N", 0.1667, 0.3333, 0.0708], ["N", 0.3333, 0.6667, 0.0708], ["N", 0.3333, 0.1667, 0.0708], ["N", 0.5, 0.5, 0.0708], ["N", 0.6667, 0.8333, 0.0708], ["N", 0.5, 0.0, 0.0708], ["N", 0.6667, 0.3333, 0.0708], ["N", 0.8333, 0.6667, 0.0708], ["N", 0.8333, 0.1667, 0.0708], ["Ga", 0.0, 0.5, 0.1137], ["Ga", 0.1667, 0.8333, 0.1137], ["Ga", 0.0, 0.0, 0.1137], ["Ga", 0.1667, 0.3333, 0.1137], ["Ga", 0.3333, 0.6667, 0.1137], ["Ga", 0.3333, 0.1667, 0.1137], ["Ga", 0.5, 0.5, 0.1137], ["Ga", 0.6667, 0.8333, 0.1137], ["Ga", 0.5, 0.0, 0.1137], ["Ga", 0.6667, 0.3333, 0.1137], ["Ga", 0.8333, 0.6667, 0.1137], ["Ga", 0.8333, 0.1667, 0.1137], ["N", 0.1667, 0.6667, 0.1277], ["N", 0.3333, 1.0, 0.1277], ["N", 0.1667, 0.1667, 0.1277], ["N", 0.3333, 0.5, 0.1277], ["N", 0.5, 0.8333, 0.1277], ["N", 0.5, 0.3333, 0.1277], ["N", 0.6667, 0.6667, 0.1277], ["N", 0.8333, 1.0, 0.1277], ["N", 0.6667, 0.1667, 0.1277], ["N", 0.8333, 0.5, 0.1277], ["N", 0.0, 0.8333, 0.1277], ["N", 1.0, 0.3333, 0.1277], ["Ga", 0.1667, 0.6667, 0.1705], ["Ga", 0.3333, 1.0, 0.1705], ["Ga", 0.1667, 0.1667, 0.1705], ["Ga", 0.3333, 0.5, 0.1705], ["Ga", 0.5, 0.8333, 0.1705], ["Ga", 0.5, 0.3333, 0.1705], ["Ga", 0.6667, 0.6667, 0.1705], ["Ga", 0.8333, 1.0, 0.1705], ["Ga", 0.6667, 0.1667, 0.1705], ["Ga", 0.8333, 0.5, 0.1705], ["Ga", 0.0, 0.8333, 0.1705], ["Ga", 1.0, 0.3333, 0.1705], ["N", 0.0, 0.5, 0.1845], ["N", 0.1667, 0.8333, 0.1845], ["N", 0.0, 0.0, 0.1845], ["N", 0.1667, 0.3333, 0.1845], ["N", 0.3333, 0.6667, 0.1845], ["N", 0.3333, 0.1667, 0.1845], ["N", 0.5, 0.5, 0.1845], ["N", 0.6667, 0.8333, 0.1845], ["N", 0.5, 0.0, 0.1845], ["N", 0.6667, 0.3333, 0.1845], ["N", 0.8333, 0.6667, 0.1845], ["N", 0.8333, 0.1667, 0.1845], ["Ga", 0.0, 0.5, 0.2274], ["Ga", 0.1667, 0.8333, 0.2274], ["Ga", 0.0, 0.0, 0.2274], ["Ga", 0.1667, 0.3333, 0.2274], ["Ga", 0.3333, 0.6667, 0.2274], ["Ga", 0.3333, 0.1667, 0.2274], ["Ga", 0.5, 0.5, 0.2274], ["Ga", 0.6667, 0.8333, 0.2274], ["Ga", 0.5, 0.0, 0.2274], ["Ga", 0.6667, 0.3333, 0.2274], ["Ga", 0.8333, 0.6667, 0.2274], ["Ga", 0.8333, 0.1667, 0.2274], ["N", 0.1667, 0.6667, 0.2414], ["N", 0.3333, 1.0, 0.2414], ["N", 0.1667, 0.1667, 0.2414], ["N", 0.3333, 0.5, 0.2414], ["N", 0.5, 0.8333, 0.2414], ["N", 0.5, 0.3333, 0.2414], ["N", 0.6667, 0.6667, 0.2414], ["N", 0.8333, 1.0, 0.2414], ["N", 0.6667, 0.1667, 0.2414], ["N", 0.8333, 0.5, 0.2414], ["N", 0.0, 0.8333, 0.2414], ["N", 1.0, 0.3333, 0.2414], ["H", 0.3333, 1.0, 0.2637], ["H", 0.1667, 0.1667, 0.2637], ["H", 0.3333, 0.5, 0.2637], ["H", 0.5, 0.8333, 0.2637], ["H", 0.6667, 0.6667, 0.2637], ["H", 0.6667, 0.1667, 0.2637], ["H", 0.8333, 0.5, 0.2637], ["H", 0.0, 0.8333, 0.2637], ["H", 1.0, 0.3333, 0.2637], ["O", 0.6843, 0.8281, 0.9587], ["Sm", 0.5217, 0.6729, 0.9315], ["Sm", 0.7225, 0.602, 0.8631], ["O", 0.4636, 0.1519, 0.7159], ["Sm", 0.3239, 0.1712, 0.8429], ["O", 0.5334, 0.9242, 0.834], ["O", 0.3124, 0.1728, 0.9574], ["Mg", 0.2382, 0.7176, 0.7428], ["O", 0.3452, 0.6716, 0.6515], ["O", 0.6671, 0.8297, 0.6545], ["O", 0.65, 0.108, 0.9008], ["O", 0.9999, 0.0031, 0.6554], ["Mg", 0.1517, 0.0015, 0.9442], ["O", 0.3368, 0.67, 0.9579], ["Sm", 0.3169, 0.542, 0.8681], ["O", 0.2012, 0.5268, 0.7173], ["O", 0.5207, 0.6473, 0.7246], ["Sm", 0.6968, 0.9653, 0.8771], ["Sm", 0.0164, 0.855, 0.8186], ["O", 0.3299, 0.3112, 0.7162], ["O", 0.8429, 0.7907, 0.7264], ["O", 0.9906, 0.0046, 0.961], ["Sm", 0.6771, 0.2324, 0.7335], ["Sm", 0.3625, 0.8878, 0.864], ["O", 0.9033, 0.6667, 0.7914], ["O", 0.3424, 0.4789, 0.9116], ["Sm", 0.9748, 0.8305, 0.6817], ["Mg", 0.3367, 0.4764, 0.7342], ["O", 0.665, 0.3357, 0.6565], ["O", 0.4957, 0.4899, 0.6549], ["O", 0.6775, 0.4469, 0.7167], ["Mg", 0.9668, 0.92, 0.879], ["Sm", 0.0086, 0.7694, 0.751], ["O", 0.7416, 0.8138, 0.8491], ["O", 0.5444, 0.176, 0.8197], ["O", 0.0802, 0.4175, 0.8871], ["Sm", 0.6497, 0.2465, 0.867], ["O", 0.7963, 0.3333, 0.7755], ["O", 0.5723, 0.4939, 0.7739], ["O", 0.4678, 0.7957, 0.8967], ["O", 0.0045, 0.489, 0.6552], ["Mg", 0.6703, 0.1573, 0.9424], ["O", 0.0186, 0.8699, 0.9157], ["O", 0.2298, 0.6743, 0.8493], ["O", 0.2413, 0.4332, 0.7732], ["O", 0.0178, 0.1936, 0.7159], ["O", 0.9508, 0.1812, 0.7795], ["Mg", 0.0986, 0.151, 0.7973], ["Mg", 0.3294, 0.3449, 0.9427], ["O", 0.1559, 0.3398, 0.6559], ["Sm", 0.6498, 0.3857, 0.8018], ["O", 0.8527, 0.6719, 0.9597], ["O", 0.4111, 0.1049, 0.8769], ["Mg", 0.0304, 0.7101, 0.9374], ["Sm", 0.1829, 0.6466, 0.6803], ["Sm", 0.0165, 0.241, 0.8578], ["O", 0.1593, 0.6911, 0.9084], ["O", 0.165, 0.8267, 0.6564], ["Sm", 0.2301, 0.5907, 0.8039], ["Sm", 0.5012, 0.3357, 0.6847], ["O", 0.6599, 0.3133, 0.9602], ["Sm", 0.8389, 0.4922, 0.683], ["Mg", 0.989, 0.3188, 0.6774], ["O", 0.1527, 0.9976, 0.7082], ["Sm", 0.3541, 0.8514, 0.9348], ["O", 0.5727, 0.0631, 0.7659], ["Mg", 0.8487, 0.8293, 0.9399], ["Mg", 0.6651, 0.6, 0.7383], ["O", 0.7942, 0.1568, 0.8475], ["Sm", 0.6921, 0.0189, 0.6733], ["Sm", 0.4979, 0.6583, 0.6765], ["O", 0.1471, 0.3189, 0.957], ["O", 0.9214, 0.0677, 0.8955], ["Sm", 0.3445, 0.9843, 0.6836], ["O", 0.8361, 0.6553, 0.6552], ["O", 0.4337, 0.6211, 0.8251], ["O", 0.7033, 0.907, 0.7807], ["O", 0.8383, 0.1774, 0.9591], ["O", 0.0395, 0.9778, 0.773], ["O", 0.8043, 0.4604, 0.8359], ["Sm", 0.3963, 0.9664, 0.7949], ["O", 0.3711, 0.8199, 0.7091], ["O", 0.9539, 0.7397, 0.8593], ["Sm", 0.0275, 0.3707, 0.7472], ["O", 0.0335, 0.439, 0.8264], ["O", 0.2386, 0.9021, 0.7586], ["O", 0.3022, 0.2001, 0.7928], ["O", 0.1862, 0.8559, 0.9606], ["O", 0.7621, 0.4518, 0.8932], ["O", 0.5088, 0.0062, 0.6542], ["Sm", 0.7419, 0.1227, 0.8001], ["Sm", 0.889, 0.0082, 0.7452], ["O", 0.8784, 0.3437, 0.71], ["O", 0.8509, 0.183, 0.6518], ["Sm", 0.698, 0.4904, 0.9359], ["O", 0.3758, 0.7687, 0.7763], ["O", 0.5109, 0.4935, 0.9586], ["O", 0.6943, 0.6702, 0.908], ["O", 0.0829, 0.5843, 0.7687], ["O", 0.0044, 0.5311, 0.9584], ["O", 0.2407, 0.3419, 0.8428], ["Sm", 0.2797, 0.118, 0.7454], ["Mg", 0.9661, 0.142, 0.9389], ["O", 0.5291, 0.4081, 0.8405], ["Sm", 0.0084, 0.5601, 0.8662], ["Sm", 0.3994, 0.4341, 0.8029], ["Sm", 0.5445, 0.8553, 0.7448], ["O", 0.7115, 0.0295, 0.7201], ["O", 0.0295, 0.6803, 0.7083], ["Sm", 0.1443, 0.4948, 0.9326], ["Sm", 0.1572, 0.1804, 0.6824], ["Mg", 0.6056, 0.7993, 0.8176], ["O", 0.0632, 0.0592, 0.8399], ["Mg", 0.9342, 0.5032, 0.7992], ["O", 0.3337, 0.1615, 0.6572], ["O", 0.5105, 0.0016, 0.9612], ["O", 0.242, 0.9371, 0.8294]]}, "structure_after_r2scan": {"lattice_angstrom": [[9.567, 5.524, 0.0], [-9.567, 5.524, 0.0], [0.0, 0.0, 45.692]], "sites_fractional": [["Ga", 0.9986, 0.4975, 0.613], ["Ga", 0.1594, 0.8287, 0.6145], ["Ga", 0.9999, 0.0068, 0.6125], ["Ga", 0.1628, 0.3388, 0.6149], ["Ga", 0.3457, 0.6702, 0.6125], ["Ga", 0.3281, 0.1597, 0.6151], ["Ga", 0.4915, 0.4886, 0.613], ["Ga", 0.6706, 0.8351, 0.6129], ["Ga", 0.4919, 0.0003, 0.6128], ["Ga", 0.6703, 0.3324, 0.6147], ["Ga", 0.8233, 0.6615, 0.614], ["Ga", 0.8283, 0.1639, 0.612], ["N", 0.1708, 0.6658, 0.6011], ["N", 0.3237, 0.9946, 0.5994], ["N", 0.1689, 0.1735, 0.6005], ["N", 0.3307, 0.4974, 0.5992], ["N", 0.5058, 0.8398, 0.5993], ["N", 0.4985, 0.3256, 0.6005], ["N", 0.6578, 0.6614, 0.6], ["N", 0.8326, 0.0001, 0.5985], ["N", 0.6617, 0.165, 0.5993], ["N", 0.8339, 0.5018, 0.5998], ["N", 0.9927, 0.8319, 0.6007], ["N", 0.9961, 0.331, 0.5991], ["Ga", 0.1674, 0.6669, 0.5577], ["Ga", 0.3319, 0.9996, 0.5571], ["Ga", 0.1678, 0.1685, 0.5576], ["Ga", 0.3326, 0.4991, 0.5569], ["Ga", 0.5012, 0.8348, 0.5569], ["Ga", 0.4999, 0.3316, 0.5577], ["Ga", 0.6655, 0.666, 0.5572], ["Ga", 0.8332, 0.0, 0.5565], ["Ga", 0.6659, 0.1667, 0.557], ["Ga", 0.8331, 0.5001, 0.5572], ["Ga", 0.9991, 0.8331, 0.5577], ["Ga", 0.0, 0.333, 0.5569], ["N", 0.0, 0.5, 0.5432], ["N", 0.1667, 0.8333, 0.5432], ["N", 0.0, 0.0, 0.5432], ["N", 0.1667, 0.3333, 0.5432], ["N", 0.3333, 0.6667, 0.5432], ["N", 0.3333, 0.1667, 0.5432], ["N", 0.5, 0.5, 0.5432], ["N", 0.6667, 0.8333, 0.5432], ["N", 0.5, 0.0, 0.5432], ["N", 0.6667, 0.3333, 0.5432], ["N", 0.8333, 0.6667, 0.5432], ["N", 0.8333, 0.1667, 0.5432], ["Ga", 0.0, 0.5, 0.5004], ["Ga", 0.1667, 0.8333, 0.5004], ["Ga", 0.0, 0.0, 0.5004], ["Ga", 0.1667, 0.3333, 0.5004], ["Ga", 0.3333, 0.6667, 0.5004], ["Ga", 0.3333, 0.1667, 0.5004], ["Ga", 0.5, 0.5, 0.5004], ["Ga", 0.6667, 0.8333, 0.5004], ["Ga", 0.5, 0.0, 0.5004], ["Ga", 0.6667, 0.3333, 0.5004], ["Ga", 0.8333, 0.6667, 0.5004], ["Ga", 0.8333, 0.1667, 0.5004], ["N", 0.1667, 0.6667, 0.4864], ["N", 0.3333, 1.0, 0.4864], ["N", 0.1667, 0.1667, 0.4864], ["N", 0.3333, 0.5, 0.4864], ["N", 0.5, 0.8333, 0.4864], ["N", 0.5, 0.3333, 0.4864], ["N", 0.6667, 0.6667, 0.4864], ["N", 0.8333, 1.0, 0.4864], ["N", 0.6667, 0.1667, 0.4864], ["N", 0.8333, 0.5, 0.4864], ["N", 0.0, 0.8333, 0.4864], ["N", 1.0, 0.3333, 0.4864], ["Ga", 0.1667, 0.6667, 0.4435], ["Ga", 0.3333, 1.0, 0.4435], ["Ga", 0.1667, 0.1667, 0.4435], ["Ga", 0.3333, 0.5, 0.4435], ["Ga", 0.5, 0.8333, 0.4435], ["Ga", 0.5, 0.3333, 0.4435], ["Ga", 0.6667, 0.6667, 0.4435], ["Ga", 0.8333, 1.0, 0.4435], ["Ga", 0.6667, 0.1667, 0.4435], ["Ga", 0.8333, 0.5, 0.4435], ["Ga", 0.0, 0.8333, 0.4435], ["Ga", 1.0, 0.3333, 0.4435], ["N", 0.0, 0.5, 0.4295], ["N", 0.1667, 0.8333, 0.4295], ["N", 0.0, 0.0, 0.4295], ["N", 0.1667, 0.3333, 0.4295], ["N", 0.3333, 0.6667, 0.4295], ["N", 0.3333, 0.1667, 0.4295], ["N", 0.5, 0.5, 0.4295], ["N", 0.6667, 0.8333, 0.4295], ["N", 0.5, 0.0, 0.4295], ["N", 0.6667, 0.3333, 0.4295], ["N", 0.8333, 0.6667, 0.4295], ["N", 0.8333, 0.1667, 0.4295], ["Ga", 0.0, 0.5, 0.3867], ["Ga", 0.1667, 0.8333, 0.3867], ["Ga", 0.0, 0.0, 0.3867], ["Ga", 0.1667, 0.3333, 0.3867], ["Ga", 0.3333, 0.6667, 0.3867], ["Ga", 0.3333, 0.1667, 0.3867], ["Ga", 0.5, 0.5, 0.3867], ["Ga", 0.6667, 0.8333, 0.3867], ["Ga", 0.5, 0.0, 0.3867], ["Ga", 0.6667, 0.3333, 0.3867], ["Ga", 0.8333, 0.6667, 0.3867], ["Ga", 0.8333, 0.1667, 0.3867], ["N", 0.1667, 0.6667, 0.3727], ["N", 0.3333, 1.0, 0.3727], ["N", 0.1667, 0.1667, 0.3727], ["N", 0.3333, 0.5, 0.3727], ["N", 0.5, 0.8333, 0.3727], ["N", 0.5, 0.3333, 0.3727], ["N", 0.6667, 0.6667, 0.3727], ["N", 0.8333, 1.0, 0.3727], ["N", 0.6667, 0.1667, 0.3727], ["N", 0.8333, 0.5, 0.3727], ["N", 0.0, 0.8333, 0.3727], ["N", 1.0, 0.3333, 0.3727], ["H", 0.3333, 1.0, 0.3504], ["H", 0.1667, 0.1667, 0.3504], ["H", 0.3333, 0.5, 0.3504], ["H", 0.5, 0.8333, 0.3504], ["H", 0.6667, 0.6667, 0.3504], ["H", 0.6667, 0.1667, 0.3504], ["H", 0.8333, 0.5, 0.3504], ["H", 0.0, 0.8333, 0.3504], ["H", 1.0, 0.3333, 0.3504], ["Ga", 0.9961, 0.5057, 0.9986], ["Ga", 0.1724, 0.8391, 0.0006], ["Ga", 0.9999, 0.0039, 0.0015], ["Ga", 0.1628, 0.3319, 0.9996], ["Ga", 0.3345, 0.6709, 0.9995], ["Ga", 0.3342, 0.1677, 0.9985], ["Ga", 0.5051, 0.5009, 0.0011], ["Ga", 0.6718, 0.8394, 0.9995], ["Ga", 0.5031, 0.001, 0.0039], ["Ga", 0.6651, 0.3292, 0.001], ["Ga", 0.8383, 0.6724, 0.0006], ["Ga", 0.8375, 0.1721, 0.0004], ["N", 0.1672, 0.6692, 0.0135], ["N", 0.3361, 0.0051, 0.0148], ["N", 0.1688, 0.17, 0.0142], ["N", 0.3344, 0.501, 0.0125], ["N", 0.5019, 0.831, 0.0148], ["N", 0.4994, 0.3321, 0.0142], ["N", 0.6699, 0.6699, 0.014], ["N", 0.8346, 0.0045, 0.0149], ["N", 0.6712, 0.1689, 0.0157], ["N", 0.8307, 0.5015, 0.014], ["N", 0.0042, 0.8376, 0.0144], ["N", 0.0029, 0.342, 0.0137], ["Ga", 0.1666, 0.6667, 0.0564], ["Ga", 0.3332, 0.0011, 0.0571], ["Ga", 0.1674, 0.1674, 0.0567], ["Ga", 0.3331, 0.5, 0.0561], ["Ga", 0.5004, 0.8322, 0.0571], ["Ga", 0.4994, 0.3324, 0.0568], ["Ga", 0.6673, 0.6674, 0.0567], ["Ga", 0.833, 0.0005, 0.057], ["Ga", 0.668, 0.1674, 0.0575], ["Ga", 0.8332, 0.5001, 0.0566], ["Ga", 0.0006, 0.8339, 0.0569], ["Ga", 0.0005, 0.3349, 0.0564], ["N", 0.0, 0.5, 0.0708], ["N", 0.1667, 0.8333, 0.0708], ["N", 0.0, 0.0, 0.0708], ["N", 0.1667, 0.3333, 0.0708], ["N", 0.3333, 0.6667, 0.0708], ["N", 0.3333, 0.1667, 0.0708], ["N", 0.5, 0.5, 0.0708], ["N", 0.6667, 0.8333, 0.0708], ["N", 0.5, 0.0, 0.0708], ["N", 0.6667, 0.3333, 0.0708], ["N", 0.8333, 0.6667, 0.0708], ["N", 0.8333, 0.1667, 0.0708], ["Ga", 0.0, 0.5, 0.1137], ["Ga", 0.1667, 0.8333, 0.1137], ["Ga", 0.0, 0.0, 0.1137], ["Ga", 0.1667, 0.3333, 0.1137], ["Ga", 0.3333, 0.6667, 0.1137], ["Ga", 0.3333, 0.1667, 0.1137], ["Ga", 0.5, 0.5, 0.1137], ["Ga", 0.6667, 0.8333, 0.1137], ["Ga", 0.5, 0.0, 0.1137], ["Ga", 0.6667, 0.3333, 0.1137], ["Ga", 0.8333, 0.6667, 0.1137], ["Ga", 0.8333, 0.1667, 0.1137], ["N", 0.1667, 0.6667, 0.1277], ["N", 0.3333, 1.0, 0.1277], ["N", 0.1667, 0.1667, 0.1277], ["N", 0.3333, 0.5, 0.1277], ["N", 0.5, 0.8333, 0.1277], ["N", 0.5, 0.3333, 0.1277], ["N", 0.6667, 0.6667, 0.1277], ["N", 0.8333, 1.0, 0.1277], ["N", 0.6667, 0.1667, 0.1277], ["N", 0.8333, 0.5, 0.1277], ["N", 0.0, 0.8333, 0.1277], ["N", 1.0, 0.3333, 0.1277], ["Ga", 0.1667, 0.6667, 0.1705], ["Ga", 0.3333, 1.0, 0.1705], ["Ga", 0.1667, 0.1667, 0.1705], ["Ga", 0.3333, 0.5, 0.1705], ["Ga", 0.5, 0.8333, 0.1705], ["Ga", 0.5, 0.3333, 0.1705], ["Ga", 0.6667, 0.6667, 0.1705], ["Ga", 0.8333, 1.0, 0.1705], ["Ga", 0.6667, 0.1667, 0.1705], ["Ga", 0.8333, 0.5, 0.1705], ["Ga", 0.0, 0.8333, 0.1705], ["Ga", 1.0, 0.3333, 0.1705], ["N", 0.0, 0.5, 0.1845], ["N", 0.1667, 0.8333, 0.1845], ["N", 0.0, 0.0, 0.1845], ["N", 0.1667, 0.3333, 0.1845], ["N", 0.3333, 0.6667, 0.1845], ["N", 0.3333, 0.1667, 0.1845], ["N", 0.5, 0.5, 0.1845], ["N", 0.6667, 0.8333, 0.1845], ["N", 0.5, 0.0, 0.1845], ["N", 0.6667, 0.3333, 0.1845], ["N", 0.8333, 0.6667, 0.1845], ["N", 0.8333, 0.1667, 0.1845], ["Ga", 0.0, 0.5, 0.2274], ["Ga", 0.1667, 0.8333, 0.2274], ["Ga", 0.0, 0.0, 0.2274], ["Ga", 0.1667, 0.3333, 0.2274], ["Ga", 0.3333, 0.6667, 0.2274], ["Ga", 0.3333, 0.1667, 0.2274], ["Ga", 0.5, 0.5, 0.2274], ["Ga", 0.6667, 0.8333, 0.2274], ["Ga", 0.5, 0.0, 0.2274], ["Ga", 0.6667, 0.3333, 0.2274], ["Ga", 0.8333, 0.6667, 0.2274], ["Ga", 0.8333, 0.1667, 0.2274], ["N", 0.1667, 0.6667, 0.2414], ["N", 0.3333, 1.0, 0.2414], ["N", 0.1667, 0.1667, 0.2414], ["N", 0.3333, 0.5, 0.2414], ["N", 0.5, 0.8333, 0.2414], ["N", 0.5, 0.3333, 0.2414], ["N", 0.6667, 0.6667, 0.2414], ["N", 0.8333, 1.0, 0.2414], ["N", 0.6667, 0.1667, 0.2414], ["N", 0.8333, 0.5, 0.2414], ["N", 0.0, 0.8333, 0.2414], ["N", 1.0, 0.3333, 0.2414], ["H", 0.3333, 1.0, 0.2637], ["H", 0.1667, 0.1667, 0.2637], ["H", 0.3333, 0.5, 0.2637], ["H", 0.5, 0.8333, 0.2637], ["H", 0.6667, 0.6667, 0.2637], ["H", 0.6667, 0.1667, 0.2637], ["H", 0.8333, 0.5, 0.2637], ["H", 0.0, 0.8333, 0.2637], ["H", 1.0, 0.3333, 0.2637], ["O", 0.688, 0.8344, 0.9596], ["Sm", 0.5146, 0.6694, 0.9339], ["Sm", 0.6921, 0.5891, 0.8597], ["O", 0.4613, 0.1288, 0.7132], ["Sm", 0.2984, 0.1416, 0.847], ["O", 0.5063, 0.8881, 0.8383], ["O", 0.3161, 0.1683, 0.9579], ["Mg", 0.2389, 0.7012, 0.741], ["O", 0.3957, 0.6784, 0.6518], ["O", 0.6951, 0.8449, 0.6542], ["O", 0.6089, 0.0656, 0.9076], ["O", 0.0059, 0.032, 0.6524], ["Mg", 0.1521, 0.0033, 0.9435], ["O", 0.3344, 0.6792, 0.9582], ["Sm", 0.3172, 0.5362, 0.8695], ["O", 0.2217, 0.5202, 0.7208], ["O", 0.5371, 0.6327, 0.7276], ["Sm", 0.668, 0.9299, 0.8797], ["Sm", 0.9723, 0.8536, 0.8176], ["O", 0.3433, 0.3059, 0.7159], ["O", 0.8387, 0.7779, 0.7221], ["O", 0.9948, 0.0073, 0.9614], ["Sm", 0.6767, 0.2272, 0.7324], ["Sm", 0.2966, 0.84, 0.8663], ["O", 0.8773, 0.6769, 0.7836], ["O", 0.343, 0.4594, 0.9119], ["Sm", 0.9573, 0.8488, 0.6762], ["Mg", 0.3534, 0.4636, 0.7365], ["O", 0.6906, 0.3446, 0.6546], ["O", 0.4707, 0.4576, 0.6533], ["O", 0.6795, 0.4402, 0.715], ["Mg", 0.9477, 0.8996, 0.8799], ["Sm", 0.0294, 0.7838, 0.7474], ["O", 0.7717, 0.835, 0.8452], ["O", 0.4964, 0.1273, 0.8309], ["O", 0.0677, 0.4035, 0.8882], ["Sm", 0.6078, 0.2094, 0.8735], ["O", 0.8008, 0.3372, 0.7726], ["O", 0.5583, 0.4506, 0.7716], ["O", 0.4405, 0.7636, 0.8965], ["O", 0.9972, 0.4832, 0.6533], ["Mg", 0.6741, 0.1531, 0.946], ["O", 0.0199, 0.8697, 0.9154], ["O", 0.1982, 0.6315, 0.8459], ["O", 0.2352, 0.39, 0.7724], ["O", 0.0069, 0.1913, 0.7126], ["O", 0.9583, 0.1819, 0.7778], ["Mg", 0.1323, 0.1959, 0.7936], ["Mg", 0.3293, 0.3388, 0.9443], ["O", 0.1496, 0.3621, 0.6557], ["Sm", 0.5976, 0.3086, 0.8008], ["O", 0.8556, 0.6843, 0.9598], ["O", 0.3626, 0.0567, 0.8872], ["Mg", 0.0354, 0.7186, 0.9367], ["Sm", 0.2039, 0.5996, 0.6775], ["Sm", 0.9949, 0.2148, 0.8612], ["O", 0.1528, 0.6923, 0.9057], ["O", 0.1293, 0.8084, 0.6544], ["Sm", 0.1838, 0.5303, 0.8038], ["Sm", 0.5068, 0.3051, 0.6805], ["O", 0.659, 0.3099, 0.9609], ["Sm", 0.8605, 0.5215, 0.6837], ["Mg", 0.9559, 0.2949, 0.6738], ["O", 0.1328, 0.9935, 0.7104], ["Sm", 0.3763, 0.8953, 0.9309], ["O", 0.566, 0.1006, 0.7743], ["Mg", 0.8502, 0.8403, 0.9388], ["Mg", 0.6815, 0.5838, 0.7422], ["O", 0.7673, 0.1414, 0.8527], ["Sm", 0.6403, 0.992, 0.6754], ["Sm", 0.5556, 0.6492, 0.6771], ["O", 0.1507, 0.3204, 0.9581], ["O", 0.9007, 0.0474, 0.9001], ["Sm", 0.2995, 0.9352, 0.6884], ["O", 0.7939, 0.6515, 0.6547], ["O", 0.4904, 0.6215, 0.835], ["O", 0.7081, 0.9154, 0.783], ["O", 0.8471, 0.1869, 0.9606], ["O", 0.064, 0.9987, 0.7725], ["O", 0.7701, 0.4566, 0.8298], ["Sm", 0.385, 0.9308, 0.799], ["O", 0.3979, 0.8077, 0.7072], ["O", 0.9359, 0.7173, 0.8575], ["Sm", 0.0218, 0.3656, 0.7447], ["O", 0.9711, 0.393, 0.8224], ["O", 0.2649, 0.8978, 0.7537], ["O", 0.3225, 0.199, 0.7962], ["O", 0.1904, 0.8611, 0.9602], ["O", 0.7455, 0.4374, 0.8914], ["O", 0.4693, 0.9956, 0.6529], ["Sm", 0.7689, 0.1453, 0.8021], ["Sm", 0.8971, 0.008, 0.7432], ["O", 0.8839, 0.3511, 0.7073], ["O", 0.8125, 0.1534, 0.6517], ["Sm", 0.7053, 0.4931, 0.9365], ["O", 0.3706, 0.7278, 0.7779], ["O", 0.512, 0.4886, 0.9599], ["O", 0.6989, 0.6954, 0.9051], ["O", 0.0741, 0.5849, 0.7686], ["O", 0.9912, 0.5338, 0.9583], ["O", 0.208, 0.3466, 0.8341], ["Sm", 0.2989, 0.1228, 0.7476], ["Mg", 0.968, 0.1434, 0.9403], ["O", 0.4949, 0.3684, 0.8453], ["Sm", 0.9632, 0.5226, 0.8637], ["Sm", 0.4145, 0.4415, 0.8055], ["Sm", 0.5444, 0.8264, 0.7458], ["O", 0.705, 0.0298, 0.7234], ["O", 0.0865, 0.6913, 0.7078], ["Sm", 0.1409, 0.5014, 0.9332], ["Sm", 0.1718, 0.2021, 0.6819], ["Mg", 0.6106, 0.8065, 0.819], ["O", 0.0607, 0.0525, 0.8476], ["Mg", 0.9004, 0.5133, 0.7943], ["O", 0.3155, 0.1401, 0.6557], ["O", 0.5181, 0.9993, 0.9648], ["O", 0.2079, 0.9095, 0.828]]}, "definitions": "The barrier for holes is the channel's valence edge less the insulator's, and that for electrons is the insulator's conduction edge less the channel's. By our own rule, the glass's valence edge passes over one filled level for every 20 anions, which in oxides usually puts it 0.2 to 0.7 eV under the highest, and with nitrogen can put it further. Its conduction edge passes over up to as many empty levels that are spread over fewer than ten atoms.", "run_times": ["r²SCAN and HSE06 on the channel's crystal in our DFT code (4 atoms): 11 s on 16 vCPUs (Intel Xeon).", "melt, quench and vibrations of the glass with PET-MAD, 6 runs (101 atoms): 1,497 to 2,161 s each on 4 vCPUs (AMD EPYC).", "r²SCAN relaxation of the glass in our DFT code, 6 runs (101 atoms): 133 to 347 s each on 16 vCPUs (Intel Xeon).", "levels of the glass in our DFT code, once with HSE06 and twice with dielectric-dependent PBE0, 6 runs (101 atoms): 343 to 809 s each on 16 vCPUs (Intel Xeon).", "melt and quench of the insulator on the channel with PET-MAD, 10 runs (285 atoms): 1,226 to 1,801 s each on 16 vCPUs (AMD EPYC, Intel Xeon).", "r²SCAN relaxation of the stack in our DFT code, 10 runs (375 atoms): 490 to 1,207 s each on 16 vCPUs (Intel Xeon)."]}